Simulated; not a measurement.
{"formula": "BaPdZnGa2", "space_group": "I-4m2", "property": "relaxed structure and formation energy", "method": {"name": "r²SCAN", "program": "dft", "known_error": "On alloys and other crystals with few anions or none in our tests, it missed measured formation enthalpies by 0.05 eV per atom and volumes by 1.5% on average. Its competing phases and elements may have used any of our builds. Put on one zero, their energies agreed within 0.13 meV per atom in nine of ten, but about one magnetic run in fifty ended in another state."}, "notes": ["A learned potential took the relaxation's first steps, and DFT finished it. No distortion of lower symmetry was looked for, except any that an order of spins or orbitals brings, so the crystal may be unstable against one.", "The hull is built from a list of measured and predicted phases of these elements, in the same method. Most of those were relaxed by a learned potential and then loosely by DFT, which in a few left the potential's cell as it was.", "In our tests the cohesive energies of 22 transition metals missed by 0.4 eV per atom on average, and a compound carries its elements' errors in proportion.", "The states at the Fermi level are averaged over about 0.1 eV.", "Our list of phases has no other structure of this formula, so none was compared."], "structure": {"cell": {"a": 4.582, "c": 10.396}, "sites": [["Ba", "2a", 0, 0, 0], ["Pd", "2c", 0, 0.5, 0.25], ["Zn", "2d", 0, 0.5, 0.75], ["Ga", "4e", 0, 0, 0.3635]], "relaxed_in": "r²SCAN", "before_relaxation": {"source": "a calculated one from the Alexandria database", "space_group": "I-4m2", "cell": {"a": 4.649, "c": 10.367}, "sites": [["Ba", "2a", 0, 0, 0], ["Pd", "2c", 0, 0.5, 0.25], ["Zn", "2d", 0, 0.5, 0.75], ["Ga", "4e", 0, 0, 0.3652]]}}, "values": {"formation_energy_eV_per_atom": -0.529, "energy_above_hull_meV_per_atom": 56, "cohesive_energy_eV_per_atom": 3.19, "band_gap_eV": 0.0, "states_at_fermi_level_per_eV_per_atom": 0.39, "unenhanced_sommerfeld_coefficient_mJ_per_K2_per_mol_of_atoms": 0.92, "density_g_per_cm3": 6.83, "volume_Å3_per_atom": 21.83, "magnetic_order": "none", "dimensions_of_bonding": 3, "is_polar": false, "nearest_neighbours_Å": {"Pd–Ga": 2.58, "Zn–Ga": 2.58, "Ba–Pd": 3.46}, "neighbours": {"Ba": "4 Pd at 3.46 Å, 4 Zn at 3.46 Å and 10 Ga (8 at 3.54 and 2 at 3.78 Å)", "Pd": "4 Ga at 2.58 Å, 4 Zn at 3.24 Å and 4 Ba at 3.46 Å", "Zn": "4 Ga at 2.58 Å, 4 Pd at 3.24 Å and 4 Ba at 3.46 Å", "Ga": "2 Pd at 2.58 Å, 2 Zn at 2.58 Å, 1 Ga at 2.84 Å and 5 Ba (4 at 3.54 and 1 at 3.78 Å)"}, "lowest_mixture_of_other_formulas": [{"formula": "BaGa2", "space_group": "P6/mmm", "share_of_atoms": 0.6, "formation_energy_eV_per_atom": -0.577, "structure_is_from": "the Materials Project"}, {"formula": "PdZn", "space_group": "P4/mmm", "share_of_atoms": 0.4, "formation_energy_eV_per_atom": -0.596, "structure_is_from": "the Materials Project"}], "energy_above_that_mixture_meV_per_atom": 56}, "notes_on_the_results": {"notes": ["The formation energy is relative to bcc Ba, fcc Pd (ferromagnetic in r²SCAN, unlike the real metal; the moments lower that metal by about 10 meV per Pd atom), hcp Zn and α-Ga.", "No lower state came from starting with parallel spins."]}, "run_times": {"relaxation_and_ground_state": ["The learned potential PET-MAD, first guess at the structure, which DFT may not use (5 atoms): 13 s on 4 vCPUs (AMD EPYC).", "r²SCAN single point, 5 runs (5 atoms): from 7 s (288 k-points, light settings) to 12 s (864 k-points) on 4 vCPUs (AMD EPYC), summing to 47 s.", "r²SCAN relaxation (5 atoms, 400 k-points, 6 steps): 19 s on 4 vCPUs (AMD EPYC).", "r²SCAN single point with band energies (5 atoms, 400 k-points, bands at 199 k-points): 23 s on 4 vCPUs (AMD EPYC).", "Together these used 6.8 vCPU-minutes."]}}